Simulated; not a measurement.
{"formula": "KTlO2", "space_group": "R-3m", "property": "surface energy and band edges", "of": {"face": "(1 0 -1 1)", "termination": "half a plane of K, with O at 0.68 Å beneath it as cut"}, "method": {"name": "r²SCAN on a slab, with HSE06 for the band edges that are marked so", "program": "dft", "known_error": "In our tests on ten faces, ionisation energies were on average 0.4 eV off in HSE06 and 0.8 in r²SCAN, and up to 1.1 and 1.7 too low (MgO), and seven faces' affinities 0.3 and 0.4 eV off on average, and up to 0.9 and 1.2; the surface energy is untested."}, "notes": ["The band edges are the crystal's own, and leave out the face's states in the gap.", "The cut leaves half of one plane on each side, and a face that ends in a whole plane can have very different values.", "The cut breaks 14.1 K–O (2.72 Å) and 9.4 Tl–O (2.32 Å) bonds per nm², for the two new faces together.", "The slab is bare and stoichiometric. A learned potential (PET-OMat) chose its cut and starting positions, from which r²SCAN relaxed it, with its middle held. A reconstruction may have been missed.", "The remaining notes are on the crystal's structure and ground state.", "The gap in r²SCAN is typically 20 to 30% too narrow, by our tests."], "structure": {"cell": {"a": 3.449, "c": 18.302}, "sites": [["K", "3a", 0, 0, 0], ["Tl", "3b", 0, 0, 0.5], ["O", "6c", 0, 0, 0.232]], "relaxed_in": "r²SCAN", "starting_structure": "a calculated one from the Materials Project", "slab": {"atoms": 56, "thickness_A": 20.6, "surface_cell": {"a": 6.42, "b": 6.9, "gamma": 74.4}}}, "values": {"surface_energy_J_per_m2": 0.62, "ionisation_energy_eV": 4.1, "electron_affinity_eV": 2.8, "ionisation_energy_hse06_eV": 4.7, "electron_affinity_hse06_eV": 2.62, "gap_at_face_eV": 1.15, "filled_surface_states_above_valence_top_eV": 0.15, "tensile_surface_stress_averaged_over_directions_N_per_m": 1.1, "outer_atoms_move_out_from_slab_middle_A": {"K": 0.19}}, "ground_state": {"method": "r²SCAN", "program": "dft", "energy_above_hull_meV_per_atom": 0, "magnetic_order": "none"}, "notes_on_the_results": {"notes": ["The values leave out spin–orbit coupling, which takes the crystal's gap from 1.30 to 1.25 eV, and can move both band edges."]}, "run_times": {"this_property": ["The learned potential PET-OMat, first guess at the structure, which DFT may not use (4 atoms): 8 s on 4 vCPUs (Intel Xeon).", "The learned potential PET-OMat, screening and relaxations of candidate slabs, 3 runs (at most 128 atoms): from 44 s (1 face) to 2.6 min (13 faces) on 16 vCPUs (AMD EPYC), summing to 4.2 min.", "r²SCAN relaxation in a fixed cell, 6 runs (cell with vacuum): from 8 s (24 atoms, 15 k-points, 4 steps) to 34 s (56 atoms, 9 k-points, 5 steps) on 16 vCPUs (Intel Xeon), summing to 2.5 min.", "r²SCAN single point, 8 runs: from 7 s (4 atoms, 180 k-points) to 40 s (40 atoms, 4 k-points, cell with vacuum) on 4 vCPUs (Intel Xeon), summing to 3.1 min.", "r²SCAN single point, 4 runs (12 k-points, cell with vacuum): from 17 s to 36 s (both of those: 40 atoms) on 16 vCPUs (Intel Xeon), summing to 1.7 min.", "r²SCAN single point with band energies, 3 runs (cell with vacuum): from 18 s (32 atoms, 18 k-points, bands at 28 k-points) to 56 s (60 atoms, 12 k-points, bands at 17 k-points) on 16 vCPUs (Intel Xeon), summing to 2.1 min.", "r²SCAN single point with band energies, 2 runs (4 atoms, bands at 1 k-point): 5 s (256 k-points) and 5 s (108 k-points) on 4 vCPUs (Intel Xeon).", "HSE06 single point (4 atoms, 256 k-points): 9 s on 16 vCPUs (AMD EPYC).", "HSE06 single point, 3 runs (cell with vacuum): from 36 s to 58 s (both of those: 40 atoms, 4 k-points) on 16 vCPUs (Intel Xeon), summing to 2.3 min.", "Together these used 3.7 vCPU-hours.", "These runs were for 3 cuts of its faces together."]}}